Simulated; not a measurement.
{"material": "amorphous Hf₅₆Zr₂₀La₁₉Y₅ oxide", "nominal_atomic_percent": {"Hf": 19.44, "La": 6.6, "O": 65.28, "Y": 1.74, "Zr": 6.94}, "how_its_cells_were_made": "The learned potential PET-MAD-S 1.6 cooled 6 melts of about 99 atoms (starting temperature 4200 to 4500 K) at 95 to 840 K/ps, with its pressure corrected to DFT's, to 45% of their starting temperature, and then to 300 K in a few ps. VASP, in r²SCAN+rVV10 without spin, then relaxed each glass's atoms and volume at 0 K. Springs kept the hot anions from pairing. So fast a quench leaves more disorder than a real glass has, and the composition may really crystallise or unmix.", "cell": "Number 2 of 6. One cell's values scatter about the glass's.", "atoms_in_the_cell": {"Hf": 20, "La": 7, "O": 66, "Y": 1, "Zr": 7}, "structure": {"method": "A learned potential's quench, last relaxed in r²SCAN+rVV10 by our DFT code.", "cubic_cell_side_angstrom": 11.074, "positions_angstrom": {"Hf": [[0.52, 0.35, 7.17], [3.47, 2.24, 8.4], [0.04, 8.0, 3.25], [4.91, 10.36, 9.25], [6.46, 6.0, 8.86], [6.34, 6.32, 5.1], [6.8, 0.13, 6.97], [4.21, 8.9, 2.38], [9.06, 6.87, 0.86], [1.04, 3.02, 5.37], [7.42, 10.68, 0.93], [7.24, 1.37, 3.77], [0.78, 2.86, 1.43], [5.99, 5.76, 1.11], [7.27, 8.98, 3.78], [6.63, 2.41, 9.56], [8.12, 3.31, 1.35], [3.66, 5.37, 6.52], [9.79, 1.15, 9.62], [3.54, 9.14, 6.26]], "La": [[8.38, 3.15, 6.56], [9.71, 4.82, 3.79], [2.64, 5.28, 3.27], [1.79, 10.95, 0.07], [1.06, 8.26, 8.51], [9.42, 7.58, 6.44], [0.04, 4.54, 8.8]], "O": [[7.07, 4.08, 8.51], [5.98, 9.84, 2.37], [1.62, 4.83, 1.0], [4.14, 8.56, 4.34], [8.01, 5.42, 5.49], [2.01, 1.83, 6.95], [7.77, 3.28, 3.39], [7.93, 1.42, 8.19], [5.21, 1.77, 3.43], [7.03, 10.1, 8.64], [0.57, 9.85, 3.87], [7.44, 6.33, 10.68], [10.45, 2.03, 7.9], [8.49, 2.49, 10.51], [10.53, 6.23, 2.19], [6.42, 3.77, 0.36], [5.99, 0.6, 10.75], [4.6, 3.0, 9.96], [2.31, 6.27, 10.06], [4.2, 3.31, 6.78], [0.31, 10.86, 9.09], [3.5, 0.01, 5.14], [7.95, 5.39, 1.84], [9.78, 8.69, 8.64], [7.31, 10.6, 5.05], [2.29, 3.81, 9.0], [3.46, 8.91, 8.62], [4.51, 5.41, 4.72], [10.49, 3.92, 6.0], [2.08, 4.69, 5.56], [4.38, 4.52, 1.63], [4.5, 7.24, 1.25], [1.81, 8.56, 10.81], [0.03, 6.33, 7.71], [2.75, 2.49, 0.72], [7.9, 8.62, 0.65], [10.93, 6.75, 4.75], [7.03, 8.09, 5.57], [4.27, 9.62, 0.03], [10.02, 3.61, 1.54], [1.91, 7.42, 2.47], [6.49, 7.1, 3.17], [5.52, 6.05, 7.05], [10.4, 6.26, 10.56], [6.41, 1.81, 5.73], [8.79, 10.73, 10.58], [7.92, 7.05, 8.15], [9.24, 8.69, 4.01], [5.77, 8.05, 9.47], [4.85, 5.72, 10.27], [9.0, 1.56, 4.84], [0.15, 1.98, 10.75], [0.74, 3.67, 3.44], [2.7, 2.28, 4.13], [3.2, 0.49, 9.35], [10.59, 8.37, 1.24], [7.15, 1.53, 1.68], [9.95, 10.32, 6.4], [2.95, 7.22, 6.67], [0.43, 1.0, 5.08], [5.09, 10.12, 7.04], [2.98, 10.45, 2.23], [1.69, 9.82, 6.74], [5.39, 1.24, 8.19], [8.39, 10.79, 2.81], [0.84, 1.02, 2.18]], "Y": [[4.88, 2.23, 1.27]], "Zr": [[3.92, 7.75, 10.28], [0.97, 6.89, 0.61], [9.83, 10.83, 4.51], [8.05, 8.66, 9.51], [1.96, 0.29, 3.71], [3.22, 4.45, 10.75], [4.31, 1.83, 5.24]]}}, "density": {"method": "The volume that VASP's r²SCAN+rVV10 gave after the learned potential's quench.", "known_error": "It was 4% from the measured density (root mean square) in 45 oxide glasses and dense films.", "g_per_cm3": 7.73}, "thermal_conductivity": {"method": "Calculated by the harmonic theory of Allen and Feldman, in r²SCAN+rVV10 without spin, by our plane-wave PAW DFT code. That relaxed the cell's atoms again at its volume, to 0.003 eV/Å, and found its force constants by perturbation theory, at 500 eV and Γ. They were interpolated to 4×4×4 wavevectors, with the long-ranged forces of the Born charges. A mode's diffusivity sums its couplings to the others by the heat flux, and we gave that sum's delta function a Gaussian's standard deviation of 1 meV, which is four spacings of the lower half of the modes. The modes have Bose–Einstein statistics, and the structure is frozen at every temperature. Anharmonicity, the long free paths of sound waves, any electrons' heat and a film's interfaces are left out.", "known_error": "It usually reads low, and it failed its check on films. For about 55 bulk oxide glasses at room temperature, it gave a median 0.8 of the measured value, and 0.65 to 1.1 for eight in ten. About a quarter of those were measured as diffusivities, which we multiplied by our own heat capacities. For 19 oxide and nitride films the median was 0.8 too, but that range was 0.5 to 1.6, and it predicted the changes between one laboratory's films no better than assuming none. In–Zn and In–Ga–Zn oxides read 0.45 to 0.75, and no oxide of Hf or Zr could be checked. Other temperatures are nearly unchecked, and the cold values can be much lower still, as Si₃N₄'s was at 100 K.", "at_300_k_w_per_m_k": 0.85, "along_x_y_and_z_at_300_k_w_per_m_k": [0.879, 0.803, 0.868], "by_temperature_w_per_m_k": {"100 K": 0.439, "150 K": 0.599, "200 K": 0.714, "250 K": 0.794, "300 K": 0.85, "400 K": 0.918, "500 K": 0.956, "600 K": 0.978}}, "dielectric_response": {"method": "Perturbation theory in r²SCAN+rVV10 by our DFT code, on a shifted 2×2×2 mesh, with the ions' part from the harmonic modes at Γ. One soft mode can dominate that part in a cell.", "known_error": "These weren't themselves checked against measurements. In 356 oxide cells both constants were a median 2% above those of a method in VASP, whose static constant erred by about 25% against measured oxides. That one was 1.6 to 1.8 times too high for five of nine films with much La or Zr, and only 0.4 to 0.6 of the four highest measured constants, those of Nb₂O₅, SrTa₂O₆, LaLuO₃ and a bismuth borate.", "electronic_dielectric_constant": 4.35, "static_dielectric_constant": 23.0, "mean_born_charges_e": {"Hf": 4.95, "La": 4.29, "O": -2.53, "Y": 3.96, "Zr": 4.83}}, "notes_on_the_results": {"remarks": ["1 of the 6 melts showed Bragg peaks at first, and ended amorphous only when cooled again, faster."]}, "run_times": ["r²SCAN+rVV10 relaxation, perturbation theory with a field and Allen–Feldman sums in our DFT code (101 atoms): 982 s on 16 vCPUs (AMD EPYC)."]}